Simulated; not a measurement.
{"material": "amorphous Si₀.₆La₀.₄O₁.₈ on Si", "family": "amorphous insulators on silicon, germanium and other cubic channels", "design": {"channel": "Si", "host": "Si", "guest": "La", "share": 0.4, "nitrogen": 0}, "what": "one cell of amorphous Si₀.₆La₀.₄O₁.₈", "formula": "La16O72Si24", "method": "Quenched from the melt with the learned potential PET-MAD, which also gave the vibrations, and relaxed with its cell in r²SCAN (our DFT code). The gap with vibrations is from one snapshot, so its difference from the gap at rest is noisy. A gap is at Γ. It passes over one filled level for every 20 anions, and up to as many empty ones that are spread over fewer than ten atoms. The optical permittivity is from r²SCAN in VASP.", "check_against_measurements": {"summary": "This method failed its check, against internal photoemission from one group on 12 channels and photoemission from seven groups on silicon. Between channels, a change in the insulator's conduction edge over the channel's valence edge was 0.68 eV off (root mean square), where 0.5 was allowed and predicting no change gives 0.70. A change of insulator was 0.69 eV off for electrons, against 0.64, and 0.87 for holes, against 0.92. Without silica, both were about twice as far off as predicting no change. Against internal photoemission, the conduction edges of insulators other than silica lay 0.5 eV too low on silicon, on average, and 0.5 eV too high on germanium. Barriers for holes were 0.7 eV too high on average, and Al₂O₃'s and HfO₂'s on silicon 0.9 to 2.3 eV too high. Nine of the alloy channels weren't compared, SiGe among them. The channel's gap, which the barrier for electrons subtracts, is unchecked, as are the density, the permittivity and the bonds.", "properties": {}}, "caveats": ["By our own rule, a cell is partly crystallised if its cations' strongest Bragg peak is over half a perfect crystal's. Glassy ones have 0.15 to 0.4 of it, and some lie between.", "The hybrid's gaps of these glasses can miss those of real films by about 2 eV either way. Silica's is 9.9 eV against a measured 8.9 (Afanas'ev and Stesmans, 2000)."], "quench_ps": 14.1, "partly_crystallised": false, "density_g_cm3": 4.022, "optical_permittivity_zz": 2.896, "gap_ev": {"r2scan": 4.66, "hse06": 5.928, "dielectric_dependent_pbe0": 7.573, "dielectric_dependent_pbe0_with_vibrations": 7.273}, "cations": {"La": {"anions_around": 7.0, "median_bond_angstrom": 2.494}, "Si": {"anions_around": 4.0, "median_bond_angstrom": 1.629}}, "largest_force_left_ev_angstrom": 0.05, "structure_from_learned_potential": {"lattice_angstrom": [[11.818, 0.0, 0.0], [0.0, 11.818, 0.0], [0.0, 0.0, 11.818]], "sites_fractional": [["O", 0.5864, 0.3365, 0.0892], ["O", 0.1706, 0.315, 0.7947], ["O", 0.729, 0.9342, 0.8249], ["O", 0.4862, 0.2093, 0.6168], ["Si", 0.2559, 0.9394, 0.7954], ["Si", 0.5712, 0.9863, 0.3311], ["La", 0.7304, 0.6708, 0.0045], ["Si", 0.3834, 0.543, 0.4418], ["O", 0.3546, 0.4553, 0.9184], ["O", 0.7252, 0.8387, 0.1433], ["O", 0.1162, 0.0864, 0.2686], ["Si", 0.2533, 0.0668, 0.2643], ["O", 0.5851, 0.124, 0.3297], ["O", 0.919, 0.0472, 0.7691], ["O", 0.8207, 0.1751, 0.316], ["Si", 0.9962, 0.5205, 0.6751], ["La", 0.6724, 0.5138, 0.363], ["O", 0.4395, 0.6692, 0.4332], ["O", 0.9255, 0.6138, 0.3177], ["La", 0.264, 0.092, 0.5549], ["O", 0.3396, 0.6414, 0.0494], ["La", 0.1932, 0.4888, 0.1651], ["O", 0.277, 0.9307, 0.2723], ["Si", 0.6532, 0.3758, 0.7929], ["O", 0.3412, 0.207, 0.9565], ["O", 0.7825, 0.2658, 0.0074], ["Si", 0.9675, 0.4836, 0.3546], ["O", 0.0334, 0.3925, 0.631], ["O", 0.5144, 0.4825, 0.2319], ["O", 0.4922, 0.9345, 0.4261], ["O", 0.2695, 0.0759, 0.7727], ["O", 0.7054, 0.9466, 0.3353], ["O", 0.5099, 0.9883, 0.7884], ["La", 0.4434, 0.3067, 0.3169], ["O", 0.1798, 0.7243, 0.4575], ["O", 0.2892, 0.8795, 0.6743], ["O", 0.9029, 0.826, 0.7401], ["O", 0.0935, 0.6095, 0.6261], ["O", 0.0768, 0.1799, 0.6437], ["Si", 0.6993, 0.2032, 0.3645], ["Si", 0.8673, 0.9311, 0.8201], ["Si", 0.6184, 0.2004, 0.6172], ["O", 0.1206, 0.9164, 0.8159], ["Si", 0.9953, 0.5414, 0.9435], ["O", 0.9876, 0.0967, 0.0289], ["O", 0.5418, 0.5443, 0.0094], ["O", 0.2839, 0.543, 0.5394], ["O", 0.9396, 0.7639, 0.4986], ["Si", 0.5872, 0.4716, 0.1194], ["O", 0.5288, 0.9453, 0.2035], ["Si", 0.5559, 0.6082, 0.7672], ["La", 0.3648, 0.7287, 0.2564], ["Si", 0.4121, 0.571, 0.9574], ["O", 0.1785, 0.7105, 0.1953], ["O", 0.9414, 0.4209, 0.9909], ["O", 0.8583, 0.4266, 0.4089], ["O", 0.0149, 0.5253, 0.8096], ["Si", 0.5843, 0.8351, 0.1379], ["La", 0.8822, 0.1966, 0.6455], ["O", 0.8973, 0.9066, 0.9536], ["Si", 0.1615, 0.5973, 0.5035], ["Si", 0.7941, 0.9064, 0.2408], ["O", 0.556, 0.4667, 0.7647], ["La", 0.0801, 0.8313, 0.6283], ["O", 0.0557, 0.8911, 0.1078], ["O", 0.1446, 0.2576, 0.0618], ["O", 0.1289, 0.9655, 0.4992], ["Si", 0.1369, 0.3046, 0.662], ["O", 0.9177, 0.2689, 0.8245], ["O", 0.3124, 0.5282, 0.3229], ["O", 0.3267, 0.332, 0.1575], ["Si", 0.6321, 0.973, 0.735], ["La", 0.4551, 0.8101, 0.5759], ["O", 0.5548, 0.84, 0.0077], ["O", 0.0832, 0.5134, 0.4283], ["La", 0.0973, 0.8616, 0.3188], ["O", 0.6743, 0.6522, 0.819], ["O", 0.3052, 0.1096, 0.1411], ["O", 0.6874, 0.3107, 0.6765], ["Si", 0.644, 0.2444, 0.0061], ["La", 0.9779, 0.2124, 0.1968], ["Si", 0.8709, 0.7165, 0.3922], ["La", 0.7666, 0.7182, 0.6402], ["La", 0.3701, 0.3123, 0.7888], ["La", 0.4557, 0.0147, 0.9755], ["O", 0.871, 0.9956, 0.1717], ["O", 0.1151, 0.5654, 0.002], ["O", 0.7438, 0.6896, 0.4318], ["O", 0.6789, 0.0978, 0.6895], ["La", 0.1663, 0.762, 0.005], ["O", 0.552, 0.7209, 0.2003], ["O", 0.9138, 0.6464, 0.9694], ["Si", 0.9554, 0.9692, 0.0613], ["O", 0.6089, 0.1204, 0.034], ["O", 0.8831, 0.8212, 0.2993], ["O", 0.0207, 0.4116, 0.2485], ["O", 0.6456, 0.3233, 0.3337], ["La", 0.0941, 0.1447, 0.8704], ["O", 0.7118, 0.5233, 0.1432], ["O", 0.3155, 0.1407, 0.363], ["O", 0.2552, 0.2957, 0.5961], ["O", 0.3098, 0.8905, 0.9121], ["Si", 0.8559, 0.3429, 0.919], ["O", 0.4782, 0.4467, 0.4568], ["O", 0.5555, 0.6526, 0.6396], ["Si", 0.2784, 0.2327, 0.0758], ["O", 0.7003, 0.1908, 0.5045], ["O", 0.6332, 0.882, 0.6327], ["O", 0.4457, 0.6438, 0.8415], ["O", 0.8722, 0.5539, 0.6389], ["O", 0.7623, 0.4267, 0.8571], ["O", 0.5968, 0.2808, 0.8762]]}, "structure_after_r2scan": {"lattice_angstrom": [[12.026, 0.091, 0.44], [0.091, 11.783, -0.313], [0.44, -0.313, 11.82]], "sites_fractional": [["O", 0.5818, 0.3241, 0.0922], ["O", 0.1769, 0.3138, 0.8], ["O", 0.7278, 0.9342, 0.824], ["O", 0.5096, 0.2161, 0.6393], ["Si", 0.2602, 0.9446, 0.7893], ["Si", 0.5634, 0.0018, 0.3465], ["La", 0.7235, 0.6614, 0.0019], ["Si", 0.3607, 0.5557, 0.4359], ["O", 0.3515, 0.4435, 0.9398], ["O", 0.7203, 0.8319, 0.1572], ["O", 0.1138, 0.0974, 0.2708], ["Si", 0.2483, 0.0714, 0.2653], ["O", 0.5835, 0.1379, 0.3324], ["O", 0.9241, 0.0254, 0.7551], ["O", 0.816, 0.1941, 0.3009], ["Si", 0.0008, 0.5159, 0.6811], ["La", 0.6582, 0.5285, 0.35], ["O", 0.4141, 0.6832, 0.4441], ["O", 0.9454, 0.6413, 0.3065], ["La", 0.2676, 0.0772, 0.5431], ["O", 0.341, 0.6405, 0.0548], ["La", 0.216, 0.481, 0.1393], ["O", 0.2688, 0.938, 0.2897], ["Si", 0.6656, 0.3719, 0.7951], ["O", 0.3714, 0.1888, 0.9597], ["O", 0.7792, 0.2615, 0.0002], ["Si", 0.9675, 0.5051, 0.3328], ["O", 0.0626, 0.3962, 0.6307], ["O", 0.5032, 0.4808, 0.2285], ["O", 0.4823, 0.9673, 0.4517], ["O", 0.2767, 0.0809, 0.7708], ["O", 0.6936, 0.9572, 0.3468], ["O", 0.5189, 0.9677, 0.7708], ["La", 0.4421, 0.3084, 0.318], ["O", 0.157, 0.7291, 0.4506], ["O", 0.2928, 0.8834, 0.6621], ["O", 0.9014, 0.8051, 0.7528], ["O", 0.0723, 0.6222, 0.6253], ["O", 0.0882, 0.1797, 0.6486], ["Si", 0.6972, 0.2154, 0.3657], ["Si", 0.8635, 0.9226, 0.822], ["Si", 0.6385, 0.1963, 0.622], ["O", 0.1256, 0.9292, 0.8163], ["Si", 0.9947, 0.5389, 0.9499], ["O", 0.9811, 0.1043, 0.0344], ["O", 0.54, 0.5313, 0.0063], ["O", 0.2547, 0.5457, 0.5289], ["O", 0.9276, 0.7762, 0.5022], ["Si", 0.5804, 0.4623, 0.1146], ["O", 0.5241, 0.9463, 0.2244], ["Si", 0.5594, 0.5994, 0.7641], ["La", 0.3515, 0.7386, 0.2632], ["Si", 0.4145, 0.5604, 0.9611], ["O", 0.1783, 0.7393, 0.1901], ["O", 0.9422, 0.4145, 0.9876], ["O", 0.8484, 0.4558, 0.3676], ["O", 0.0212, 0.5273, 0.814], ["Si", 0.5818, 0.8304, 0.1594], ["La", 0.8982, 0.1737, 0.6424], ["O", 0.888, 0.9172, 0.9549], ["Si", 0.1383, 0.6037, 0.4964], ["Si", 0.7842, 0.9117, 0.2472], ["O", 0.5716, 0.4585, 0.7597], ["La", 0.072, 0.8407, 0.6309], ["O", 0.0445, 0.8983, 0.1005], ["O", 0.1619, 0.2443, 0.0492], ["O", 0.1131, 0.9735, 0.5046], ["Si", 0.1526, 0.3021, 0.6667], ["O", 0.9201, 0.2618, 0.8179], ["O", 0.3005, 0.548, 0.314], ["O", 0.326, 0.3143, 0.1626], ["Si", 0.6472, 0.9635, 0.7243], ["La", 0.4751, 0.8153, 0.5847], ["O", 0.5547, 0.8256, 0.0295], ["O", 0.0613, 0.5175, 0.4274], ["La", 0.0838, 0.873, 0.3185], ["O", 0.6685, 0.6508, 0.8187], ["O", 0.3044, 0.0917, 0.1359], ["O", 0.7153, 0.2991, 0.681], ["Si", 0.6449, 0.2351, 0.9984], ["La", 0.9839, 0.2293, 0.1997], ["Si", 0.8695, 0.7304, 0.3912], ["La", 0.7781, 0.6972, 0.6407], ["La", 0.3762, 0.2892, 0.7929], ["La", 0.4687, 0.9949, 0.9687], ["O", 0.8551, 0.9987, 0.1729], ["O", 0.1095, 0.5678, 0.006], ["O", 0.7469, 0.6895, 0.4299], ["O", 0.6925, 0.0872, 0.6817], ["La", 0.168, 0.7649, 0.0064], ["O", 0.5473, 0.7207, 0.2246], ["O", 0.9062, 0.6399, 0.9829], ["Si", 0.9455, 0.9769, 0.062], ["O", 0.613, 0.1086, 0.0153], ["O", 0.8742, 0.84, 0.3092], ["O", 0.0353, 0.4283, 0.2293], ["O", 0.6379, 0.3362, 0.3568], ["La", 0.091, 0.1454, 0.8685], ["O", 0.7009, 0.516, 0.1347], ["O", 0.3103, 0.15, 0.3581], ["O", 0.2727, 0.2791, 0.5993], ["O", 0.3133, 0.8915, 0.8978], ["Si", 0.8555, 0.3401, 0.9175], ["O", 0.4537, 0.46, 0.4486], ["O", 0.5617, 0.6456, 0.6392], ["Si", 0.2897, 0.2145, 0.0732], ["O", 0.7095, 0.1846, 0.499], ["O", 0.6625, 0.8688, 0.621], ["O", 0.4446, 0.6263, 0.8434], ["O", 0.8748, 0.5273, 0.6528], ["O", 0.7653, 0.4272, 0.8641], ["O", 0.6044, 0.2793, 0.875]]}, "run_times": ["r²SCAN and HSE06 on the channel's crystal in our DFT code (8 atoms): 26 s on 16 vCPUs (Intel Xeon).", "melt, quench and vibrations of the glass with PET-MAD, 6 runs (112 atoms): 1,949 to 2,708 s each on 4 vCPUs (AMD EPYC).", "r²SCAN relaxation of the glass in our DFT code, 6 runs (112 atoms): 209 to 543 s each on 16 vCPUs (AMD EPYC).", "levels of the glass in our DFT code, once with HSE06 and twice with dielectric-dependent PBE0, 6 runs (112 atoms): 307 to 638 s each on 16 vCPUs (AMD EPYC).", "melt and quench of the insulator on the channel with PET-MAD, 10 runs (216 atoms): 477 to 1,360 s each on 16 vCPUs (AMD EPYC, Intel Xeon).", "r²SCAN relaxation of the stack in our DFT code, 10 runs (216 atoms): 111 to 256 s each on 16 vCPUs (AMD EPYC, Intel Xeon)."]}